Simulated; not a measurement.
{"formula": "AlAsSe4", "space_group": "C2/c", "property": "electric field gradients and quadrupole couplings", "method": {"name": "r²SCAN+rVV10", "program": "dft", "known_error": "In our tests on 74 crystals, 83 quadrupole couplings of various elements lay typically 10% from the measured ones, and within 25% four times in five, though small ones can be far off."}, "notes": ["The gradients are for atoms at rest. Vzz is the tensor's principal value of largest size. A coupling is the size of eQVzz/h, for the isotope's tabulated quadrupole moment Q (Stone, IAEA, INDC(NDS)-0833, 2021). A site's number counts its element's sites in the structure's order."], "caution": "Some of these results are doubtful; see the notes after them.", "values": {"sites": {"Al": {"Vzz_1e21_V_per_m2": 0.65, "asymmetry": 0.97, "isotope": "27Al", "quadrupole_coupling_size_MHz": 2.32, "highest_NQR_line_MHz": 0.616}, "As": {"Vzz_1e21_V_per_m2": 1.29, "asymmetry": 0.4, "Vzz_axis": "along b", "isotope": "75As", "quadrupole_coupling_size_MHz": 9.69, "highest_NQR_line_MHz": 4.97}, "Se1": {"Vzz_1e21_V_per_m2": 48.0, "asymmetry": 0.49}, "Se2": {"Vzz_1e21_V_per_m2": 47.6, "asymmetry": 0.54}}}, "structure": {"cell": {"a": 11.114, "b": 6.127, "c": 11.17, "beta": 113.77}, "sites": [["Al", "4e", 0, 0.0677, 0.25], ["As", "4e", 0, 0.5663, 0.25], ["Se", "8f", 0.0464, 0.1906, 0.925], ["Se", "8f", 0.1757, 0.3264, 0.2941]], "relaxed_in": "r²SCAN+rVV10", "starting_structure": "a calculated one from the Alexandria database"}, "ground_state": {"method": "r²SCAN+rVV10", "program": "dft", "energy_above_hull_meV_per_atom": 110, "magnetic_order": "none"}, "notes_on_the_results": {"notes": ["By Löwdin's projections, As's p orbital along the axis of Vzz holds 0.91 electrons, and the two across it 0.97 each on average. These counts move charge from anions to cations, so they compare only between sites with like neighbours, and to about 0.03 electron. In our tests an imbalance of under 0.2 electron followed the gradient poorly.", "Where the asymmetry is near 1, Vzz's sign and axis say little.", "The remaining notes are on the crystal's structure and ground state.", "The crystal's relaxation began in space group P-1 with 12 atoms in the primitive cell, and ended within 0.03 Å of the higher symmetry of space group C2/c.", "At its size, the gap in r²SCAN+rVV10 is typically 20 to 40% too narrow, by our tests, and can be under half the real one."]}, "run_times": {"this_property": ["r²SCAN+rVV10 single point with electric field gradients (12 atoms, 108 k-points): 16 s on 16 vCPUs (Intel Xeon).", "r²SCAN+rVV10 single point (12 atoms, 108 k-points): 18 s on 16 vCPUs (AMD EPYC).", "Together these used 9.1 vCPU-minutes."]}}